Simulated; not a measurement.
{"formula": "KNO2", "space_group": "P2_1/c", "property": "electric field gradients and quadrupole couplings", "method": {"name": "r²SCAN", "program": "dft", "known_error": "In our tests on 74 crystals, 83 quadrupole couplings of various elements lay typically 10% from the measured ones, and within 25% four times in five, though small ones can be far off."}, "notes": ["The gradients are for atoms at rest. Vzz is the tensor's principal value of largest size. A coupling is the size of eQVzz/h, for the isotope's tabulated quadrupole moment Q (Stone, IAEA, INDC(NDS)-0833, 2021). A site's number counts its element's sites in the structure's order.", "The remaining notes are on the crystal's structure and ground state.", "The gap in r²SCAN is typically 20 to 30% too narrow, by our tests."], "caution": "Some of these results are doubtful; see the notes after them.", "structure": {"cell": {"a": 4.384, "b": 9.725, "c": 6.925, "beta": 107.47}, "sites": [["K", "4e", 0.0842, 0.1384, 0.285], ["N", "4e", 0.4275, 0.5909, 0.6806], ["O", "4e", 0.2965, 0.0888, 0.6953], ["O", "4e", 0.3461, 0.7029, 0.5892]], "relaxed_in": "r²SCAN", "starting_structure": "a calculated one from the Materials Project"}, "values": {"sites": {"K": {"Vzz_1e21_V_per_m2": -0.77, "asymmetry": 0.97, "isotope": "39K", "quadrupole_coupling_size_MHz": 1.13, "highest_NQR_line_MHz": 0.646}, "N": {"Vzz_1e21_V_per_m2": -12.0, "asymmetry": 0.34, "Vzz_axis": "at 57° to its shortest bond (to O)", "isotope": "14N", "quadrupole_coupling_size_MHz": 5.93, "highest_NQR_line_MHz": 4.94}, "O1": {"Vzz_1e21_V_per_m2": -19.7, "asymmetry": 0.54, "isotope": "17O", "quadrupole_coupling_size_MHz": 12.2, "highest_NQR_line_MHz": 3.49}, "O2": {"Vzz_1e21_V_per_m2": -19.8, "asymmetry": 0.53, "isotope": "17O", "quadrupole_coupling_size_MHz": 12.3, "highest_NQR_line_MHz": 3.51}}}, "ground_state": {"method": "r²SCAN", "program": "dft", "energy_above_hull_meV_per_atom": 16, "magnetic_order": "none"}, "notes_on_the_results": {"notes": ["By Löwdin's projections, N's p orbital along the axis of Vzz holds 1.39 electrons, and the two across it 0.92 each on average. These counts move charge from anions to cations, so they compare only between sites with like neighbours, and to about 0.03 electron. In our tests such counts followed large changes of a gradient, but not always those of about 10%.", "Where the asymmetry is near 1, Vzz's sign and axis say little."]}, "run_times": {"this_property": ["r²SCAN single point with electric field gradients (16 atoms, 144 k-points): 6 s on 16 vCPUs (AMD EPYC).", "r²SCAN single point (16 atoms, 144 k-points): 13 s on 16 vCPUs (AMD EPYC).", "Together these used 5.1 vCPU-minutes."]}}